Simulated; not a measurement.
{"formula": "CdNpMoO6", "space_group": "P4_2nm", "property": "magnetic ground state among collinear orders", "method": {"name": "r²SCAN", "program": "dft", "known_error": "On compounds of Ce, Yb and the actinides in our tests, it told rightly whether a magnet has a net moment or is an antiferromagnet in 29 of 41, and gave moments to 30 of 43 that have no magnetic order."}, "notes": ["The moments are spins alone, and a site's is that within a sphere whose radius is about 0.4 of its atom's shortest bond.", "The values with spin–orbit coupling rest on a further run, with no atom moved and the spins started along c. All the others leave it out. A small change in an actinide's spin doesn't show that the coupling matters little.", "A partly filled 5f shell has several states in r²SCAN, and a calculation can end in one that is up to 0.1 eV per atom above the lowest, with another gap and another ranking of the magnetic orders.", "The moments on neptunium are the spins alone, without the orbital moment, which opposes the spin and is usually as large or larger. The real moments on neptunium, and their order, may be quite different, or they may vanish.", "r²SCAN puts the filled 5f levels of neptunium too high and the empty ones too low, so the real gap may be much wider than r²SCAN's, as it was by 1.5 to 2 eV in our tests of three dioxides.", "With spin–orbit coupling a gap in r²SCAN is usually too narrow, so it needn't be nearer the real one than the gap without."], "caution": "Some of these results are doubtful; see the notes after them.", "values": {"magnetic_order": "antiferromagnetic", "kind_of_order_is_decided_in_this_method": false, "net_moment_μB_per_formula_unit": 0.0, "site_moments_μB": {"Np": [2.48, -2.48]}, "with_spin_orbit": {"sizes_of_spin_moments_μB": {"Np": 2.34}}, "without_it_on_the_same_k_points": {"sizes_of_spin_moments_μB": {"Np": 2.48}}, "list_of_orders_from_another_structure_or_filling": [{"order": "the ground state's order (spins opposed in half of the Np–Np pairs at 4.93 Å and half at 6.06 Å)", "energy_meV_per_magnetic_atom": -253}, {"order": "parallel spins", "energy_meV_per_magnetic_atom": 0}, {"order": "spins opposed in all of the Np–Np pairs at 4.93 Å and half at 6.06 Å", "energy_meV_per_magnetic_atom": 6.8}, {"order": "spins opposed in none of the Np–Np pairs at 4.93 Å and half at 6.06 Å", "energy_meV_per_magnetic_atom": 7.8}]}, "structure": {"cell": {"a": 4.946, "c": 9.904}, "sites": [["Cd", "2a", 0, 0, 0], ["Np", "2a", 0, 0, 0.3298], ["Mo", "2a", 0, 0, 0.6637], ["O", "4c", 0.1806, 0.1806, 0.5205], ["O", "4c", 0.1895, 0.1895, 0.8091], ["O", "4c", 0.2255, 0.2255, 0.1715]], "relaxed_in": "r²SCAN", "starting_structure": "a calculated one from the Alexandria database"}, "ground_state": {"method": "r²SCAN", "program": "dft", "energy_above_hull_meV_per_atom": 137}, "notes_on_the_results": {"notes": ["By their coarse meshes of k-points, the list's energies can be several meV off.", "The runs in the list of orders had another structure, spin state or filling of the orbitals than the ground state, so their energies don't measure the coupling of its spins.", "Spins are opposed in half of the Np–Np pairs at 4.95 Å and in half at 6.06 Å. The spins form (100) layers 2.5 Å apart, two up and two down.", "This is the lowest state found from eight collinear starts. The list's distances and energies, per Np, are from rougher runs with fewer k-points, on the structure relaxed from parallel spins. With the two compared states relaxed and with the full k-points, this state lies 275 meV per Np below parallel spins. The list leaves out further states, from +13.5 up. In the list, the states at 0 and +7.8 are metals.", "The ground state's band edges weren't searched for again with spin–orbit coupling, so its gap with that may be too wide.", "Its orders lie further apart than couplings of spins could put them, mostly by their fillings of the 5f orbitals, so the order is in doubt."]}}